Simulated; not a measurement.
{"formula": "ZnSnP2O7", "space_group": "P-1", "property": "spin–orbit splittings at the band edges", "method": {"name": "r²SCAN with spin–orbit coupling", "program": "dft", "known_error": "In our tests on 11 semiconductors with no atom heavier than tellurium, r²SCAN's split-off energies were typically 5% under the measured ones (in Carrier and Wei, arXiv:cond-mat/0403409), while its gaps are usually too narrow, and its spin splittings have had only one test against measurement (Sakano et al., arXiv:1205.3005)."}, "notes": ["The bands, and so the gap, were made self-consistent with spin–orbit coupling, with no atom moved.", "The crystal has an inversion, which with time reversal keeps every level twofold, so no band's spins are split.", "Coordinates of k are in the reciprocal axes of the conventional cell.", "The remaining notes are on the crystal's structure and ground state.", "The gap in r²SCAN is typically 20 to 30% too narrow, by our tests."], "caution": "The crystal's structure or ground state is in some doubt; see the notes after the results.", "values": {"r²SCAN_gap_without_the_coupling_eV": 3.76, "r²SCAN_gap_with_the_coupling_eV": 3.74, "valence_top_at": "zone-boundary point k = (0.5, 0, 0.5)", "conduction_bottom_at": "near k = (0.25, 0.17, 0.22)", "valence_spin_splitting_meV": 0, "valence_spin_splitting_coefficient_α_eV_Å": 0, "conduction_spin_splitting_meV": 0, "conduction_spin_splitting_coefficient_α_eV_Å": 0}, "structure": {"cell": {"a": 6.36, "b": 7.093, "c": 7.469, "alpha": 86.88, "beta": 73.12, "gamma": 77.52}, "sites": [["Zn", "2i", 0.0649, 0.2923, 0.4325], ["Sn", "2i", 0.2096, 0.82, 0.9048], ["P", "2i", 0.2242, 0.3762, 0.7829], ["P", "2i", 0.3332, 0.8852, 0.3193], ["O", "2i", 0.0906, 0.2965, 0.9604], ["O", "2i", 0.0845, 0.4422, 0.6424], ["O", "2i", 0.1859, 0.8332, 0.5058], ["O", "2i", 0.3036, 0.7869, 0.1558], ["O", "2i", 0.317, 0.1031, 0.2965], ["O", "2i", 0.3423, 0.5307, 0.8125], ["O", "2i", 0.4123, 0.1993, 0.6741]], "relaxed_in": "r²SCAN", "starting_structure": "a calculated one from the Alexandria database"}, "ground_state": {"method": "r²SCAN", "program": "dft", "energy_above_hull_meV_per_atom": 52, "magnetic_order": "none"}, "notes_on_the_results": {"notes": ["Without the coupling, neither edge is a threefold level that lies clear of the other bands, so no split-off energy is given.", "The remaining notes are on the crystal's structure and ground state.", "Another structure of this formula, one from the Materials Project in space group P2_1/c, lies 20 meV per atom below the crystal."]}, "run_times": {"this_property": ["r²SCAN+SOC single point with band energies (22 atoms, 36 k-points, with a search for the band edges over many further k-points): 22 s on 16 vCPUs (AMD EPYC)."]}}